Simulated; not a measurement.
{"formula": "Sr3YCo2O8", "space_group": "Pm", "property": "electric field gradients and quadrupole couplings", "method": {"name": "r²SCAN+U (U = 2.3 eV on Co)", "program": "dft", "known_error": "In our tests on 74 crystals, none a known magnet or with a U, 83 quadrupole couplings lay typically 10% from the measured ones, but small ones can be far off, and in four salts with nearly degenerate d orbitals Fe's Mössbauer splittings were mostly 1.6 to 3 times too large."}, "notes": ["The gradients are for atoms at rest. Vzz is the tensor's principal value of largest size. A coupling is the size of eQVzz/h, for the isotope's tabulated quadrupole moment Q (Stone, IAEA, INDC(NDS)-0833, 2021). A site's number counts its element's sites in the structure's order.", "The gradients are those of the magnetic state, whose order, uneven filling of the orbitals or slight distortion can give a site a gradient or an asymmetry that the structure's symmetry forbids. Where it makes a site's atoms differ, the largest is given. An NQR line leaves out the hyperfine field of that order, which would split it.", "The remaining notes are on the crystal's structure and ground state.", "r²SCAN+U can choose the wrong magnetic order, or give one to a crystal that really has none.", "With a U, an order of the d orbitals can distort a crystal far more than it really does."], "caution": "The crystal's structure or ground state is in some doubt; see the notes after the results.", "values": {"sites": {"Sr1": {"Vzz_1e21_V_per_m2": -2.87, "asymmetry": 0.26, "isotope": "87Sr", "quadrupole_coupling_size_MHz": 21.2, "highest_NQR_line_MHz": 3.51}, "Sr2": {"Vzz_1e21_V_per_m2": -2.51, "asymmetry": 0.24, "isotope": "87Sr", "quadrupole_coupling_size_MHz": 18.5, "highest_NQR_line_MHz": 3.07}, "Sr3": {"Vzz_1e21_V_per_m2": -3.68, "asymmetry": 0.4, "isotope": "87Sr", "quadrupole_coupling_size_MHz": 27.1, "highest_NQR_line_MHz": 4.46}, "Y": {"Vzz_1e21_V_per_m2": -7.64, "asymmetry": 0.24}, "Co1": {"Vzz_1e21_V_per_m2": 12.2, "asymmetry": 0.35, "Vzz_axis": "at 55° to its shortest bond (to O)", "isotope": "59Co", "quadrupole_coupling_size_MHz": 124, "highest_NQR_line_MHz": 26.1}, "Co2": {"Vzz_1e21_V_per_m2": 10.6, "asymmetry": 0.65, "Vzz_axis": "at 51° to its shortest bond (to O)", "isotope": "59Co", "quadrupole_coupling_size_MHz": 107, "highest_NQR_line_MHz": 22.0}, "O1": {"Vzz_1e21_V_per_m2": 8.75, "asymmetry": 0.22, "isotope": "17O", "quadrupole_coupling_size_MHz": 5.42, "highest_NQR_line_MHz": 1.61}, "O2": {"Vzz_1e21_V_per_m2": 6.76, "asymmetry": 0.46, "isotope": "17O", "quadrupole_coupling_size_MHz": 4.18, "highest_NQR_line_MHz": 1.21}, "O3": {"Vzz_1e21_V_per_m2": 9.53, "asymmetry": 0.35, "isotope": "17O", "quadrupole_coupling_size_MHz": 5.9, "highest_NQR_line_MHz": 1.73}, "O4": {"Vzz_1e21_V_per_m2": 6.66, "asymmetry": 0.06, "isotope": "17O", "quadrupole_coupling_size_MHz": 4.12, "highest_NQR_line_MHz": 1.24}, "O5": {"Vzz_1e21_V_per_m2": 12.8, "asymmetry": 0.3, "isotope": "17O", "quadrupole_coupling_size_MHz": 7.93, "highest_NQR_line_MHz": 2.34}, "O6": {"Vzz_1e21_V_per_m2": 13.3, "asymmetry": 0.19, "isotope": "17O", "quadrupole_coupling_size_MHz": 8.25, "highest_NQR_line_MHz": 2.46}}}, "structure": {"cell": {"a": 5.386, "b": 5.372, "c": 6.627, "beta": 113.9}, "sites": [["Sr", "1a", 0, 0, 0], ["Sr", "1a", 0.2822, 0, 0.5716], ["Sr", "1b", 0.4915, 0.5, 0.9934], ["Y", "1b", 0.7935, 0.5, 0.5502], ["Co", "1a", 0.6388, 0, 0.2837], ["Co", "1b", 0.1378, 0.5, 0.2799], ["O", "1a", 0.4758, 0, 0.9717], ["O", "1a", 0.8072, 0, 0.601], ["O", "1b", 0.2627, 0.5, 0.5971], ["O", "1b", 0.9675, 0.5, 0.9298], ["O", "2c", 0.4087, 0.2607, 0.3044], ["O", "2c", 0.8847, 0.2572, 0.2849]], "relaxed_in": "r²SCAN+U (U = 2.3 eV on Co)", "starting_structure": "a calculated one from the Materials Project"}, "ground_state": {"method": "r²SCAN+U", "program": "dft", "energy_above_hull_meV_per_atom": 39, "magnetic_order": "ferromagnetic", "kind_of_order_is_decided_in_this_method": false}, "notes_on_the_results": {"notes": ["By Löwdin's projections, Co1's d orbitals hold 7.10 electrons, and dxy + dx²−y² − (dxz + dyz)/2 − dz² is +0.41, with z along the axis of Vzz; Co2's d orbitals hold 7.11 electrons, and dxy + dx²−y² − (dxz + dyz)/2 − dz² is +0.38, with z along the axis of Vzz. These counts move charge from anions to cations, so they compare only between sites with like neighbours, and to about 0.03 electron. A positive imbalance makes Vzz more positive, but uneven p orbitals, which aren't counted, often outweigh it.", "At Sr1, Sr2, Sr3, Y, O1, O2, O3, O4, O5 and O6, a coarser mesh of k-points may change the gradient by up to a quarter, or by 0.04 × 10²¹ V/m² where it is small.", "The remaining notes are on the crystal's structure and ground state.", "The crystal's relaxation began in space group Amm2 with 14 atoms in the primitive cell, and didn't keep that symmetry.", "Another structure of this formula, one from the Materials Project in space group P1, lies 8 meV per atom below the crystal.", "The magnetic order is undecided, since the lowest states are too close to rank with confidence.", "The electrons with a U may settle in several states, and this is the lowest that a search found in this cell.", "The crystal comes out as a metal with its U, which suits insulators: a U favours moments, and an order of charges or orbitals that would open a gap can be missed."]}, "run_times": {"this_property": ["r²SCAN+U single point with electric field gradients, 2 runs (14 atoms, spin-polarised): 92 s (480 k-points) and 3.7 min (1,100 k-points) on 16 vCPUs (AMD EPYC).", "r²SCAN+U single point (14 atoms, 480 k-points, spin-polarised): 1.8 min on 16 vCPUs (AMD EPYC).", "Together these used 1.9 vCPU-hours."]}}